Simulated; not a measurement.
{"formula": "La6RhPd3", "space_group": "P2_1/c", "property": "plasma frequency and Fermi velocity", "method": {"name": "r²SCAN", "program": "The DFT code and BoltzTraP2 26.3.1", "known_error": "In our tests on 28 metals, its plasma frequencies missed the measured ones by 13% in the median and were mostly too high, most of all in the magnets Fe and FeSn, at 1.7 and 2.6 times the measured."}, "notes": ["BoltzTraP2 interpolated the bands from 1947 irreducible k-points. The sums over the Fermi surface are at 300 K, without spin–orbit coupling. The plasma frequency is Drude's, unscreened. All electrons are taken to have one mean free path λ, which isn't calculated. Correlations that make electrons heavier are left out."], "values": {"plasma_frequency_eV": 1.64, "rms_fermi_velocity_1e5_m_per_s": 1.87, "resistivity_times_mean_free_path_1e-16_ohm_m2": 37.4, "lowest_plasma_frequency_eV": 1.5, "highest_plasma_frequency_eV": 1.81, "resistivity_times_mean_free_path_along_best_axis_1e-16_ohm_m2": 34.2, "resistivity_times_mean_free_path_along_worst_axis_1e-16_ohm_m2": 43.6}, "structure": {"cell": {"a": 7.095, "b": 7.765, "c": 12.937, "beta": 122.24}, "sites": [["La", "4e", 0.0874, 0.0579, 0.2447], ["La", "4e", 0.2527, 0.6826, 0.0837], ["La", "4e", 0.3945, 0.1755, 0.0755], ["Rh", "2a", 0, 0, 0], ["Pd", "2d", 0.5, 0, 0.5], ["Pd", "4e", 0.3091, 0.1097, 0.7591]], "relaxed_in": "r²SCAN", "starting_structure": "a calculated one from the Alexandria database"}, "ground_state": {"method": "r²SCAN", "program": "dft", "energy_above_hull_meV_per_atom": 60, "magnetic_order": "none"}, "notes_on_the_results": {"notes": ["The plasma frequency is 1.81 eV at 13° from a, 1.60 along b and 1.50 at 13° from the normal to the ab plane, with a root mean square of 1.64. On their own k-mesh, these sums have 0.89 states per eV and atom at the Fermi level.", "The resistivity times λ is 34.2 × 10⁻¹⁶ Ω m² at 15° from [10−1], 35.7 along b and 43.6 at 22° from [101], with a harmonic mean of 37.4."]}, "run_times": {"this_property": ["r²SCAN single point with band energies, 12 runs (20 atoms, 72 k-points): from 16 s (bands at 40 k-points) to 4.2 min (bands at 649 k-points) on 16 vCPUs, summing to 25 min.", "BoltzTraP2, band interpolation and Boltzmann transport, 5 runs (20 atoms): from 2 s (12 bands, 40 irreducible k-points) to 18 s (13 bands, 1,947 irreducible k-points) on 4 vCPUs (AMD EPYC), summing to 31 s.", "Together these used 6.8 vCPU-hours."]}}